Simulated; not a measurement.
{"defect": "a vacancy of O", "passivant": "N", "place": "5.6 Å into the amorphous SiO₂ from interface 1, amorphous InGaZnO₄ under amorphous SiO₂", "stack": "amorphous SiO₂ on amorphous InGaZnO₄", "series": ["the passivants of one O vacancy (at O238, a vacancy of O) in a stack of amorphous SiO₂ on amorphous InGaZnO₄, by the passivant", "N at the O vacancy of amorphous SiO₂ in a stack of amorphous SiO₂ on amorphous InGaZnO₄, by its depth at interface 1, amorphous InGaZnO₄ under amorphous SiO₂"], "model": "The clean cell has 245 atoms and is 11.0 × 11.0 Å in the plane. It repeats 14 Å of amorphous InGaZnO₄ and 12 Å of amorphous SiO₂, with no vacuum. The periodic stack has 14 Å of amorphous InGaZnO₄ and 12 Å of amorphous SiO₂, with two abrupt interfaces and no hydrogen. Both glasses were melted and quenched together, with walls to keep their cations from mixing, on the learned potential NEP89, and then annealed on the learned potential PET-MAD, while a restraint kept the layers from polarising along the normal. This one was chosen from 8 that r²SCAN relaxed, by their energies, gaps, built-in fields and odd coordinations. r²SCAN aged it by keeping whichever of 644 local disturbances lowered it, and relaxed its atoms and its period at a fixed area. The disorder of so small a cell leaves a built-in field of about 0.6 V/nm in the amorphous SiO₂, in r²SCAN. It is one model of many possible local structures.", "method": "Plane-wave PAW DFT in our DFT code, with waves that fade out about a cutoff of 510 eV and end at 561, the one k-point (¼, ¼, ¼) and 0.01 eV of Gaussian smearing. The meta-GGA r²SCAN and the screened hybrid HSE06 each relaxed all the atoms, at a fixed lattice. The learned potential PET-MAD, which knows no charge, relaxed 48 starts of the bare defect and 44 with the passivant, and proposed their forms. Rough neutral single points, and then the relaxed states' orbitals, suggested which charges could be stable with the Fermi level between about -0.8 and 4.2 eV on HSE06's scale below. No charge past ±4 was tried, nor past ±2 in a cell that differs from the clean one only by an O atom or an added H. This case is an exception, as its search went on to +5. r²SCAN relaxed the likeliest forms, and any that were built by rule, with the charge +2, +1, 0, −1 or −2 when bare and +5, +4, +3, +2, +1, 0, −1 or −3 with the passivant. In each charge that the bare defect or the passivated one held, it also relaxed any new form among the lowest two that another learned potential found from those forms and 32 or more distortions. For the bare and the passivated defect that search had two rounds, whose starts and forms are counted together, repeats included. The second had more and other distortions, and handed up to twice as many forms to r²SCAN. At the last, one or more charges were also relaxed from the next charge's atoms. In the end each charge's Gaussian was moved across the layers from the defect's centre, by its fitted dipole over that charge and by 4 Å at most. The dipole was fitted again there, and that correction is the one used unless it gave a lower energy. The forms were then ranked again. HSE06 relaxed the lowest of them, and further starts. Each charge's lowest state was then solved again with a free spin and a search for lower electronic states. A charge counts only if it stays at the defect, and its periodic images are removed by this study's own solution of Komsa and Pasquarello's model for layered dielectrics. The single points are only of the charges that HSE06 holds. So small a cell can't show a shallow level. A layer's band edges are calculated apart, in the same functional on a k-mesh, and lined up by the potential at its inner atoms. They are the bulk material's, and lack a thin layer's confinement, though a monolayer's are those of the lone sheet. A crystal's have r²SCAN's shift from spin–orbit coupling, which nothing else has, and a glass's lie in the tails of its bands. No energy has vibrations or temperature.", "known_errors": "Against 10 measured activation energies of H₂'s reaction with dangling bonds and of the H's loss, with zero-point terms, HSE06 was 0.35 eV off on average (16% of their size). That missed our marks, but beat predicting no change between like cases. The others' mean misses were: HISS 0.36 eV (17%), r²SCAN 0.39 eV (18%). At the Si and Ge of a channel, its barriers counted from H₂ in the gas were on average 0.33 eV too low (21%), and its energies to free an H atom 0.48 eV too high (18%). Some of the measured barriers count from H₂ dissolved in the oxide, which could move that first error by 0.1 eV (6%) either way. Those are all in Si, SiGe, SiC or SiO₂, and no other material's, passivant's or step's energy was checked. r²SCAN's anharmonic X–H stretches were on average 2.6% from 12 measured ones, some of them on free surfaces. That failed our check, as it did no better between like cases than predicting no change. Against 10 measured levels of dangling bonds at Si and SiC under SiO₂, HSE06 was 0.58 eV off on average (28% of the gap). That failed our check, as it did no better between like cases than predicting no change. On Si its +1/0 levels were on average 0.31 eV too low (28%), and its 0/−1 levels 0.13 eV too high (12%). On SiC those of a C adatom over a second-layer C, which may not be the measured centre, were 2.01 eV too high (62%). Against 46 measured levels of main-group defects in bulk crystals, placed in the middle of such stacks' channels, HSE06 gave a value for 43, and was 0.13 eV off on average (7% of the gap). That missed our marks, but beat predicting no change between like cases. Against 24 measured levels of transition metals placed likewise, HSE06 was 0.18 eV off on average (13% of the gap). That passed our check. Against 9 measured levels in insulators, which are less surely assigned, HSE06 gave a value for 7, and was 0.54 eV off on average (8% of the insulator's calculated gap), mostly too low. That missed our marks, but beat predicting no change between like cases. Against 36 measured valence offsets at insulators, HSE06 was 0.73 eV off on average (36% of their size), mostly too low. That missed our marks, but beat predicting no change between like cases. HSE06's isotropic hyperfine couplings were a median of 22% from 9 measured ones. That missed our marks, but beat predicting no change between like cases. This stack's HSE06 barrier for holes from amorphous InGaZnO₄ into amorphous SiO₂, as a mean over its interfaces, is 0.81 eV (51%) under one laboratory's measurement. A 4×4 k-mesh moved r²SCAN's formation energies of seven defects by up to 0.03 eV (about 1%) in a stack on Si that is 12 Å wide, and a Si vacancy's by 0.18 eV (about 5%) in one of 11 Å. The search for forms had one round unless the method says two, and it can miss a lower one, above all in a glass. After one round, a harder search put some charge over 0.1 eV lower in r²SCAN in 18 of 70 random defects, by 0.55 eV on average (19% of those formation energies) and up to 1.3. After two, a third round did so in 8 of 50 others, by 0.47 eV on average (23% of those formation energies) and up to 1.0. A state with fewer than two unpaired electrons had our DFT code's light search for lower electronic states, and its standard one lowered none of 180 such states. In 139 defects, VASP's r²SCAN levels on the same structures differed by 0.02 eV on average (0.8% of the first layer's HSE06 gap). In 73 cases drawn at random, a wider search from another seed found a passivated form over 0.1 eV lower in r²SCAN for 21, by up to 3.44 eV (74% of its binding energy). In 69 cases, VASP's r²SCAN binding energy on the same structures differed by 0.03 eV on average (0.5%).", "notes": ["In HSE06's charge +5 the passivant has left the vacancy's neighbours, and bonds only to O190. That charge's energies and levels are those of the open vacancy with the passivant beside it.", "At a level outside the gap of amorphous InGaZnO₄, one of the two charges would in time give its carrier to those bands. It stays at the defect here, since this thin cell's gap is wider or its own atoms hold it.", "Bare: In HSE06 the far atoms' potential fits the model of charge +2 poorly, so its correction is less sure.", "Bare: The defect may have further levels in its own layer's wider gap, since a charge whose orbital lies in the bands of amorphous InGaZnO₄ can't be kept on it here.", "With the passivant: In HSE06 these atoms have left their sites in the clean stack, by up to 3.4 Å: in charge +5 and +4, Si171 and O190; in charge +3, O190; in charge +2, Si171. The energies and levels of such a charge include that rearrangement.", "With the passivant: In charge +3 the atoms ended in different forms in HSE06 and r²SCAN, so part of their difference is one of structure.", "With the passivant: In HSE06's charge +5 the stack has rebonded well beyond the defect, and an atom over 5 Å away has moved by over 1 Å. Its energy and levels include that rearrangement.", "With the passivant: In HSE06 the far atoms' potential fits the model of charge +5, +4 and +3 poorly, so its correction is less sure.", "With the passivant: The defect may have further levels in its own layer's wider gap, since a charge whose orbital lies in the bands of amorphous InGaZnO₄ can't be kept on it here.", "With the passivant: In charge +5 it lies 4.6 Å into the amorphous SiO₂ from interface 1, amorphous InGaZnO₄ under amorphous SiO₂."], "conventions": "Edges, levels and orbitals count from each functional's own valence edge of amorphous InGaZnO₄, where that layer comes nearest to the bare defect. A built-in field makes that edge vary with depth, which moves any energy that changes the charge. A binding energy is what it takes to remove the passivant, and a reaction energy is negative where passivation gives energy off. An energy at an edge or at mid-gap has the Fermi level there in amorphous InGaZnO₄, and each defect in its lowest held charge. Atoms keep their numbers in the clean stack, added ones follow those, and z runs across the layers. Each near atom is at its periodic image nearest the defect, so a bond may cross the cell's edge. An IAO charge is an atom's charge in our DFT code's intrinsic atomic orbitals.", "band_edges_eV": {"HSE06": {"amorphous InGaZnO₄": {"valence": 0.0, "conduction": 2.62}, "amorphous SiO₂": {"valence": -0.75, "conduction": 6.72}}, "HISS": {"amorphous InGaZnO₄": {"valence": 0.0, "conduction": 3.55}, "amorphous SiO₂": {"valence": -0.9, "conduction": 7.64}}, "TASK": {"amorphous InGaZnO₄": {"valence": 0.0, "conduction": 2.47}, "amorphous SiO₂": {"valence": -0.96, "conduction": 7.53}}, "r²SCAN": {"amorphous InGaZnO₄": {"valence": 0.0, "conduction": 1.51}, "amorphous SiO₂": {"valence": -0.78, "conduction": 5.58}}}, "binding_energy_eV": {"against a free N atom": {"with both in charge +1": {"HSE06": 2.5, "HISS": 2.03, "r²SCAN": 2.36}, "with both in charge 0": {"HSE06": 5.02, "HISS": 5.18, "r²SCAN": 5.19}}}, "effect on the gap of amorphous InGaZnO₄": {"bare, it has the charge +2 across the gap, as a fixed charge or an ionised donor; with the passivant, it has a deep level in the gap, but in charge +5 the passivant has left the vacancy, though the search didn't reach charge +7, which may be lower": ["HSE06", "HISS"], "bare, it has a deep level in the gap; with the passivant, it has a deep level in the gap, though the search didn't reach charge +7, which may be lower": ["TASK"], "bare, it has the charge +2 across the gap, as a fixed charge or an ionised donor; with the passivant, it has a deep level in the gap, though the search didn't reach charge +7, which may be lower": ["r²SCAN"]}, "lowest_held_charges_as_the_Fermi_level_rises_through_that_gap": {"bare": {"HSE06": ["+2"], "r²SCAN": ["+2"]}, "passivated": {"HISS": ["+5", "+3", "+2", "0", "−1"], "TASK": ["+3", "0", "−1"]}}, "charge_transition_levels_eV": {"bare": {"+1/0": {"HSE06": 3.58, "HISS": 4.38, "TASK": 2.46, "r²SCAN": 2.79}}, "passivated": {"+5/+4": {"HSE06": 0.35, "HISS": 0.77, "TASK": -0.2}, "+3/+2": {"r²SCAN": -0.97}, "+2/+1, which are never the lowest together in HSE06": {"r²SCAN": 0.71}, "+1/0, which are never the lowest together in HSE06": {"HSE06": 1.06, "HISS": 1.23, "TASK": 0.04, "r²SCAN": -0.04}, "0/−1": {"HSE06": 2.86, "HISS": 3.52, "TASK": 1.96, "r²SCAN": 1.96}}}, "agreement_of_the_functionals": {"spread_of_the_binding_energy_at_mid-gap": "1.11 eV, or 188% of HSE06's binding energy", "all_give_the_reaction_with_the_elements_one_sign": true}, "bare_at_mid-gap_in_HSE06": [{"charge": "+2", "net_spin_moment_mu_B": 0, "atoms": [{"atom": "Si142", "bonds_angstrom": {"O110": 1.563, "O84": 1.575, "O139": 1.616, "O120": 1.783}, "bond_angles_degrees": [87.8, 107.4, 108.7, 112.3, 114.2, 122.0]}, {"atom": "Si171", "bonds_angstrom": {"O190": 1.592, "O182": 1.612, "O127": 1.619, "O86": 1.636}, "bond_angles_degrees": [105.8, 106.2, 107.2, 107.3, 113.8, 116.8]}, {"atom": "In30", "bonds_angstrom": {"O107": 2.002, "O176": 2.088, "O202": 2.103, "O123": 2.141, "O61": 2.299}, "iao_charge": 1.32}, {"atom": "O127", "bonds_angstrom": {"Si157": 1.611, "Si171": 1.619}, "bond_angles_degrees": [157.8], "iao_charge": -0.92, "iao_charge_in_the_clean_stack": -0.91}, {"atom": "Zn54", "bonds_angstrom": {"O62": 1.966, "O205": 2.012, "O224": 2.085, "O108": 2.115}, "bond_angles_degrees": [81.9, 105.9, 107.5, 114.3, 116.4, 129.6], "iao_charge": 1.52, "iao_charge_in_the_clean_stack": 1.52}, {"atom": "O61", "bonds_angstrom": {"Ga11": 1.812, "Ga14": 1.825, "In30": 2.299}, "bond_angles_degrees": [94.8, 100.6, 151.7], "iao_charge": -0.82, "iao_charge_in_the_clean_stack": -0.92}], "distances_across_the_defect_angstrom": {"Si142–Si171": 5.07}, "new_bonds_angstrom": {"In30–O61": 2.3, "Zn53–O123": 2.23, "Zn54–O108": 2.11, "O120–Si142": 1.78, "O127–Si171": 1.62}, "broken_bonds_angstrom": {"In30–O127": 3.52, "Zn54–O61": 3.63}, "largest_move_of_a_host_atom_angstrom": {"within 5 Å": 1.18, "beyond": 0.92}, "included_correction_for_periodic_images_eV": 0.21}], "passivated_in_HSE06": [{"charge": "+5", "net_spin_moment_mu_B": 0, "atoms": [{"atom": "N246", "bonds_angstrom": {"O190": 1.063}}, {"atom": "Ga4", "bonds_angstrom": {"O121": 1.818, "O237": 1.822, "O234": 1.862, "O74": 1.879}, "bond_angles_degrees": [89.7, 91.4, 100.5, 121.8, 127.7, 127.7], "iao_charge": 1.08, "iao_charge_in_the_clean_stack": 1.07}, {"atom": "O79", "bonds_angstrom": {"Ga9": 1.912, "In32": 2.064, "In26": 2.137}, "bond_angles_degrees": [99.0, 121.2, 139.6], "iao_charge": -0.81, "iao_charge_in_the_clean_stack": -0.79}, {"atom": "In22", "bonds_angstrom": {"O212": 2.039, "O65": 2.127, "O209": 2.163, "O220": 2.203, "O66": 2.258}, "iao_charge": 1.28, "iao_charge_in_the_clean_stack": 1.28}, {"atom": "O241", "bonds_angstrom": {"Si169": 1.559, "Ga1": 1.954}, "bond_angles_degrees": [136.4], "iao_charge": -0.87, "iao_charge_in_the_clean_stack": -0.86}, {"atom": "In30", "bonds_angstrom": {"O107": 2.056, "O176": 2.066, "O123": 2.115, "O202": 2.118, "O61": 2.277}, "iao_charge": 1.34}, {"atom": "O127", "bonds_angstrom": {"Si171": 1.568, "Si157": 1.661}, "bond_angles_degrees": [137.4], "iao_charge": -0.88, "iao_charge_in_the_clean_stack": -0.91}, {"atom": "In34", "bonds_angstrom": {"O210": 1.998, "O92": 2.056, "O185": 2.215, "O199": 2.274, "O180": 2.294}, "iao_charge": 1.32}], "new_bonds_angstrom": {"In30–O61": 2.28, "O109–Si171": 1.83, "O120–Si142": 1.76, "O127–Si171": 1.57, "O137–Si162": 1.91, "O190–N246": 1.06}, "broken_bonds_angstrom": {"Ga4–O79": 2.68, "In22–O241": 2.77, "In30–O127": 3.71, "In34–O103": 2.81, "Zn54–O61": 3.78, "Zn56–O105": 2.65, "Si162–O190": 4.88, "Si171–O190": 3.96}, "largest_move_of_a_host_atom_angstrom": {"within 5 Å": 3.44, "beyond": 1.0}, "localised_orbitals": [{"eV": -0.1, "spin": "both", "filling": 0.0, "share_on_the_near_atoms": 0.99, "largest_shares": {"N246": 0.57, "O190": 0.37}}, {"eV": 0.08, "spin": "both", "filling": 0.0, "share_on_the_near_atoms": 0.99, "largest_shares": {"N246": 0.57, "O190": 0.35}}], "included_correction_for_periodic_images_eV": 2.02}, {"charge": "+4", "net_spin_moment_mu_B": 1, "atoms": [{"atom": "N246", "bonds_angstrom": {"O190": 1.128}, "iao_charge": 0.15}, {"atom": "O190", "bonds_angstrom": {"N246": 1.128}, "iao_charge": 0.02, "iao_charge_in_the_clean_stack": -0.91}, {"atom": "Ga4", "bonds_angstrom": {"O121": 1.814, "O237": 1.82, "O74": 1.874, "O234": 1.876}, "bond_angles_degrees": [89.3, 92.2, 100.8, 121.9, 125.1, 129.2], "iao_charge": 1.07, "iao_charge_in_the_clean_stack": 1.07}, {"atom": "O79", "bonds_angstrom": {"Ga9": 1.883, "In32": 2.053, "In26": 2.136}, "bond_angles_degrees": [98.6, 119.8, 141.5], "iao_charge": -0.81, "iao_charge_in_the_clean_stack": -0.79}, {"atom": "In22", "bonds_angstrom": {"O212": 2.116, "O65": 2.123, "O66": 2.17, "O209": 2.172, "O220": 2.174}, "iao_charge": 1.28, "iao_charge_in_the_clean_stack": 1.28}, {"atom": "O241", "bonds_angstrom": {"Si169": 1.566, "Ga1": 1.987}, "bond_angles_degrees": [133.3], "iao_charge": -0.87, "iao_charge_in_the_clean_stack": -0.86}, {"atom": "In28", "bonds_angstrom": {"O131": 2.0, "O196": 2.089, "O207": 2.127, "O136": 2.144, "O212": 2.227}, "iao_charge": 1.32}, {"atom": "O223", "bonds_angstrom": {"Si147": 1.605, "Zn41": 1.915}, "bond_angles_degrees": [103.7], "iao_charge": -1.07, "iao_charge_in_the_clean_stack": -1.01}], "new_bonds_angstrom": {"In28–O212": 2.23, "In37–O130": 2.21, "Zn52–O188": 2.04, "Zn54–O108": 2.2, "O120–Si142": 1.9, "O127–Si171": 1.57, "O137–Si162": 1.87, "O190–N246": 1.13}, "broken_bonds_angstrom": {"Ga4–O79": 2.82, "In22–O241": 2.74, "In28–O223": 3.22, "In30–O127": 3.36, "In34–O103": 2.89, "In37–O188": 2.88, "Zn54–O61": 2.82, "Si162–O190": 4.49, "Si171–O190": 3.71}, "largest_move_of_a_host_atom_angstrom": {"within 5 Å": 2.95, "beyond": 0.84}, "hirshfeld_spins": {"N246": 0.5, "O190": 0.38}, "hyperfine_couplings_MHz": [{"atom": "O190", "isotope": "O-17", "isotropic": -30.2, "principal_values": [-180.8, 43.2, 47.0]}, {"atom": "N246", "isotope": "N-14", "isotropic": 17.3, "principal_values": [-15.0, -14.8, 81.8]}, {"atom": "Si142", "isotope": "Si-29", "isotropic": -22.4, "principal_values": [-33.4, -17.0, -16.9]}, {"atom": "O139", "isotope": "O-17", "isotropic": -13.5, "principal_values": [-18.3, -11.2, -10.9]}], "localised_orbitals": [{"eV": -0.52, "spin": "up", "filling": 1.0, "share_on_the_near_atoms": 0.99, "largest_shares": {"N246": 0.5, "O190": 0.37}}, {"eV": 2.69, "spin": "up", "filling": 0.0, "share_on_the_near_atoms": 0.99, "largest_shares": {"N246": 0.57, "O190": 0.37}}, {"eV": 3.08, "spin": "down", "filling": 0.0, "share_on_the_near_atoms": 0.99, "largest_shares": {"N246": 0.57, "O190": 0.37}}, {"eV": 3.36, "spin": "down", "filling": 0.0, "share_on_the_near_atoms": 0.97, "largest_shares": {"N246": 0.47, "O190": 0.34, "Si142": 0.08}}], "included_correction_for_periodic_images_eV": 1.19}, {"charge": "+3", "net_spin_moment_mu_B": 2, "atoms": [{"atom": "N246", "bonds_angstrom": {"O190": 1.233, "Si142": 1.859}, "bond_angles_degrees": [143.2], "iao_charge": 0.0}, {"atom": "O190", "bonds_angstrom": {"N246": 1.233, "Si171": 1.777}, "bond_angles_degrees": [121.5], "iao_charge": -0.24, "iao_charge_in_the_clean_stack": -0.91}, {"atom": "Ga4", "bonds_angstrom": {"O121": 1.816, "O237": 1.821, "O234": 1.858, "O74": 1.878}, "bond_angles_degrees": [90.4, 91.3, 100.4, 121.4, 127.2, 128.2], "iao_charge": 1.08, "iao_charge_in_the_clean_stack": 1.07}, {"atom": "O79", "bonds_angstrom": {"Ga9": 1.911, "In32": 2.052, "In26": 2.143}, "bond_angles_degrees": [99.3, 120.2, 140.3], "iao_charge": -0.81, "iao_charge_in_the_clean_stack": -0.79}, {"atom": "In30", "bonds_angstrom": {"O107": 2.003, "O123": 2.042, "O176": 2.057, "O202": 2.07}, "bond_angles_degrees": [87.5, 98.8, 110.7, 113.3, 122.9, 125.7], "iao_charge": 1.33}, {"atom": "O127", "bonds_angstrom": {"Si171": 1.595, "Si157": 1.677}, "bond_angles_degrees": [137.7], "iao_charge": -0.89, "iao_charge_in_the_clean_stack": -0.91}, {"atom": "In34", "bonds_angstrom": {"O210": 2.001, "O92": 2.076, "O199": 2.234, "O185": 2.235, "O180": 2.303}, "iao_charge": 1.31}, {"atom": "O103", "bonds_angstrom": {"Si153": 1.668, "Ga8": 1.863}, "bond_angles_degrees": [148.6], "iao_charge": -0.9, "iao_charge_in_the_clean_stack": -0.88}], "new_bonds_angstrom": {"Zn54–O108": 2.12, "O127–Si171": 1.6, "O137–Si162": 1.78, "Si142–N246": 1.86, "O190–N246": 1.23}, "broken_bonds_angstrom": {"Ga4–O79": 2.72, "In30–O127": 3.15, "In34–O103": 2.76, "Zn54–O61": 3.08, "Si162–O190": 3.54}, "largest_move_of_a_host_atom_angstrom": {"within 5 Å": 1.4, "beyond": 0.91}, "hirshfeld_spins": {"N246": 1.23, "O190": 0.53}, "hyperfine_couplings_MHz": [{"atom": "O190", "isotope": "O-17", "isotropic": -37.7, "principal_values": [-73.4, -49.8, 10.0]}, {"atom": "N246", "isotope": "N-14", "isotropic": 46.7, "principal_values": [8.3, 61.5, 70.3]}, {"atom": "Si171", "isotope": "Si-29", "isotropic": -26.4, "principal_values": [-33.0, -23.2, -22.9]}, {"atom": "Si142", "isotope": "Si-29", "isotropic": -21.7, "principal_values": [-28.2, -18.8, -18.0]}], "localised_orbitals": [{"eV": 1.79, "spin": "down", "filling": 0.0, "share_on_the_near_atoms": 0.98, "largest_shares": {"N246": 0.6, "O190": 0.24}}, {"eV": 2.21, "spin": "down", "filling": 0.0, "share_on_the_near_atoms": 0.98, "largest_shares": {"N246": 0.61, "O190": 0.23}}], "included_correction_for_periodic_images_eV": 0.91}, {"charge": "+2", "net_spin_moment_mu_B": 1, "atoms": [{"atom": "N246", "bonds_angstrom": {"O110": 1.381, "Si142": 1.794}, "bond_angles_degrees": [97.3]}, {"atom": "In28", "bonds_angstrom": {"O131": 1.979, "O196": 2.093, "O207": 2.145, "O136": 2.153, "O212": 2.279}, "iao_charge": 1.31}, {"atom": "O223", "bonds_angstrom": {"Si147": 1.613, "Zn41": 1.91}, "bond_angles_degrees": [104.9], "iao_charge": -1.07, "iao_charge_in_the_clean_stack": -1.01}, {"atom": "In30", "bonds_angstrom": {"O107": 1.989, "O123": 2.048, "O176": 2.066, "O202": 2.072}, "bond_angles_degrees": [88.1, 100.9, 107.8, 115.4, 115.8, 128.9], "iao_charge": 1.32}, {"atom": "O127", "bonds_angstrom": {"Si171": 1.616, "Si157": 1.622}, "bond_angles_degrees": [149.9], "iao_charge": -0.92, "iao_charge_in_the_clean_stack": -0.91}, {"atom": "Zn54", "bonds_angstrom": {"O62": 1.975, "O205": 2.013, "O224": 2.114, "O108": 2.185}, "bond_angles_degrees": [78.9, 106.8, 107.3, 110.7, 115.6, 134.2], "iao_charge": 1.52, "iao_charge_in_the_clean_stack": 1.52}, {"atom": "O61", "bonds_angstrom": {"Ga11": 1.808, "Ga14": 1.819}, "bond_angles_degrees": [134.2], "iao_charge": -0.88, "iao_charge_in_the_clean_stack": -0.92}, {"atom": "O110", "bonds_angstrom": {"N246": 1.381, "Si163": 1.702}, "bond_angles_degrees": [121.5], "iao_charge": -0.49, "iao_charge_in_the_clean_stack": -0.93}], "new_bonds_angstrom": {"In28–O212": 2.28, "Zn54–O108": 2.18, "O101–Si142": 1.8, "O110–N246": 1.38, "O127–Si171": 1.62, "Si142–N246": 1.79}, "broken_bonds_angstrom": {"In28–O223": 3.03, "In30–O127": 3.22, "Zn54–O61": 2.91, "O110–Si142": 2.4}, "largest_move_of_a_host_atom_angstrom": {"within 5 Å": 1.27, "beyond": 0.85}, "hirshfeld_spins": {"N246": 0.68, "O110": 0.2}, "hyperfine_couplings_MHz": [{"atom": "N246", "isotope": "N-14", "isotropic": 31.2, "principal_values": [-10.0, -7.3, 110.8]}, {"atom": "O110", "isotope": "O-17", "isotropic": -26.4, "principal_values": [-98.2, 8.4, 10.5]}, {"atom": "Si142", "isotope": "Si-29", "isotropic": 47.6, "principal_values": [43.6, 47.9, 51.3]}, {"atom": "O139", "isotope": "O-17", "isotropic": -8.1, "principal_values": [-12.6, -6.0, -5.7]}], "localised_orbitals": [{"spin": "up", "filling": 1.0, "share_on_the_near_atoms": 0.96, "largest_shares": {"N246": 0.52, "O110": 0.27}}, {"eV": -0.2, "spin": "up", "filling": 1.0, "share_on_the_near_atoms": 0.99, "largest_shares": {"N246": 0.55, "O110": 0.32}}, {"eV": -0.16, "spin": "down", "filling": 1.0, "share_on_the_near_atoms": 0.98, "largest_shares": {"O110": 0.26}}, {"eV": 3.85, "spin": "down", "filling": 0.0, "share_on_the_near_atoms": 0.98, "largest_shares": {"N246": 0.65, "O110": 0.18}}], "included_correction_for_periodic_images_eV": 0.28}, {"charge": "+1", "net_spin_moment_mu_B": 0, "atoms": [{"atom": "N246", "bonds_angstrom": {"O190": 1.55, "Si142": 1.783, "Si171": 1.788}, "bond_angles_degrees": [64.2, 115.0, 147.1], "iao_charge": -0.65}, {"atom": "Ga4", "bonds_angstrom": {"O121": 1.818, "O237": 1.821, "O234": 1.847, "O74": 1.9}, "bond_angles_degrees": [88.8, 92.3, 98.3, 122.0, 123.9, 132.6], "iao_charge": 1.08, "iao_charge_in_the_clean_stack": 1.07}, {"atom": "O79", "bonds_angstrom": {"Ga9": 1.923, "In32": 2.061, "In26": 2.189}, "bond_angles_degrees": [99.2, 119.3, 138.6], "iao_charge": -0.81, "iao_charge_in_the_clean_stack": -0.79}, {"atom": "In30", "bonds_angstrom": {"O107": 1.98, "O202": 2.051, "O123": 2.059, "O176": 2.081}, "bond_angles_degrees": [86.3, 101.4, 109.6, 114.7, 116.9, 128.8], "iao_charge": 1.32}, {"atom": "O127", "bonds_angstrom": {"Si157": 1.633, "Si171": 1.72}, "bond_angles_degrees": [152.7], "iao_charge": -0.91, "iao_charge_in_the_clean_stack": -0.91}, {"atom": "Zn54", "bonds_angstrom": {"O62": 1.966, "O205": 2.02, "O108": 2.139, "O224": 2.149}, "bond_angles_degrees": [81.0, 105.8, 108.1, 112.7, 113.9, 133.3], "iao_charge": 1.52, "iao_charge_in_the_clean_stack": 1.52}, {"atom": "O61", "bonds_angstrom": {"Ga11": 1.805, "Ga14": 1.819}, "bond_angles_degrees": [135.3], "iao_charge": -0.88, "iao_charge_in_the_clean_stack": -0.92}], "new_bonds_angstrom": {"Zn54–O108": 2.14, "O127–Si171": 1.72, "Si142–N246": 1.78, "Si171–N246": 1.79, "O190–N246": 1.55}, "broken_bonds_angstrom": {"Ga4–O79": 2.6, "In30–O127": 3.15, "Zn54–O61": 2.91}, "largest_move_of_a_host_atom_angstrom": {"within 5 Å": 0.83, "beyond": 0.78}, "localised_orbitals": [{"eV": 0.3, "spin": "both", "filling": 1.0, "share_on_the_near_atoms": 0.97, "largest_shares": {"N246": 0.67, "O190": 0.15}}], "included_correction_for_periodic_images_eV": 0.08}, {"charge": "0", "net_spin_moment_mu_B": 1, "atoms": [{"atom": "N246", "bonds_angstrom": {"Si142": 1.691, "Si171": 1.712}, "bond_angles_degrees": [136.3], "iao_charge": -0.79}], "new_bonds_angstrom": {"Si142–N246": 1.69, "Si171–N246": 1.71}, "largest_move_of_a_host_atom_angstrom": {"within 5 Å": 0.11, "beyond": 0.09}, "hirshfeld_spins": {"N246": 0.76}, "hyperfine_couplings_MHz": [{"atom": "N246", "isotope": "N-14", "isotropic": 24.5, "principal_values": [-15.9, -15.2, 104.5]}, {"atom": "Si142", "isotope": "Si-29", "isotropic": 37.8, "principal_values": [34.4, 38.8, 40.0]}, {"atom": "Si171", "isotope": "Si-29", "isotropic": 38.3, "principal_values": [36.2, 39.2, 39.4]}, {"atom": "O190", "isotope": "O-17", "isotropic": -7.9, "principal_values": [-26.5]}], "localised_orbitals": [{"eV": -0.2, "spin": "up", "filling": 1.0, "share_on_the_near_atoms": 0.4, "largest_shares": {"N246": 0.27, "O67": 0.06, "O131": 0.04}}, {"eV": 0.23, "spin": "down", "filling": 1.0, "share_on_the_near_atoms": 0.95, "largest_shares": {"N246": 0.7}}, {"eV": 3.39, "spin": "down", "filling": 0.0, "share_on_the_near_atoms": 0.98, "largest_shares": {"N246": 0.75}}], "included_correction_for_periodic_images_eV": 0.0, "near_atoms_angstrom": {"N246": [0.0, 0.0, 0.0], "Si142": [-0.77, 0.69, 1.33], "Si171": [-0.48, -0.73], "O190": [-1.08, 0.5, -2.3], "O86": [0.85, -1.5, -2.03], "O110": [-0.49, -0.2, 2.65], "O139": [-0.26, 2.22, 1.55], "O84": [-2.36, 0.83, 1.13], "O182": [-1.38], "O101": [-1.0, 2.86, -1.38], "Si162": [-1.88, 1.89, -2.34], "Si163": [0.64, -0.78, 3.63], "O186": [2.07, -0.18, 3.19], "O206": [1.01, -3.7], "Si148": [1.06, -3.09, -2.12], "O236": [3.63, 0.89, 1.33], "O112": [-3.38, 1.74, -1.72]}}, {"charge": "−1", "net_spin_moment_mu_B": 0, "atoms": [{"atom": "N246", "bonds_angstrom": {"Si142": 1.605, "Si171": 1.619}, "bond_angles_degrees": [131.8], "iao_charge": -1.23}], "new_bonds_angstrom": {"Si142–N246": 1.6, "Si171–N246": 1.62}, "largest_move_of_a_host_atom_angstrom": {"within 5 Å": 0.19, "beyond": 0.17}, "localised_orbitals": [{"eV": 2.26, "spin": "both", "filling": 1.0, "share_on_the_near_atoms": 0.98, "largest_shares": {"N246": 0.73}}, {"eV": 2.55, "spin": "both", "filling": 1.0, "share_on_the_near_atoms": 0.98, "largest_shares": {"N246": 0.74}}], "included_correction_for_periodic_images_eV": 0.14}], "higher_forms_with_the_passivant": {"charge +4": {"HSE06": [{"eV_higher": 0.12, "net_spin_moment_mu_B": 1, "new_bonds_angstrom": {"In30–O61": 2.29, "O109–Si171": 1.86, "O120–Si142": 1.79, "O127–Si171": 1.57, "O137–Si162": 1.9, "O190–N246": 1.14}, "broken_bonds_angstrom": {"Ga4–O79": 2.5, "In22–O241": 2.7, "In30–O127": 3.69, "Zn54–O61": 3.72, "Si162–O190": 4.47, "Si171–O190": 4.12}}], "r²SCAN": [{"eV_higher": 0.23, "net_spin_moment_mu_B": 1, "new_bonds_angstrom": {"In28–O212": 2.22, "In37–O214": 2.37, "Zn52–O188": 2.03, "Zn54–O108": 2.19, "O109–Si171": 1.83, "O127–Si171": 1.57, "O137–Si162": 1.87, "Si142–N246": 1.96, "O190–N246": 1.14}, "broken_bonds_angstrom": {"Ga4–O79": 2.88, "In22–O241": 2.68, "In28–O223": 3.22, "In30–O127": 3.31, "In34–O103": 2.79, "In37–O188": 2.97, "Zn54–O61": 2.89, "Si162–O190": 4.5, "Si171–O190": 3.75}}]}, "charge +3": {"HSE06": [{"eV_higher": 0.86, "net_spin_moment_mu_B": 2, "new_bonds_angstrom": {"In28–O212": 2.23, "In37–O130": 2.21, "Zn52–O188": 2.05, "Zn54–O108": 2.2, "O127–Si171": 1.58, "O137–Si162": 1.87, "Si142–N246": 1.74, "O190–N246": 1.21}, "broken_bonds_angstrom": {"Ga4–O79": 2.82, "In22–O241": 2.72, "In28–O223": 3.22, "In30–O127": 3.35, "In34–O103": 2.83, "In37–O188": 2.87, "Zn54–O61": 2.84, "Si162–O190": 4.35, "Si171–O190": 3.63}}], "r²SCAN": [{"net_spin_moment_mu_B": 0, "new_bonds_angstrom": {"In28–O212": 2.23, "In37–O214": 2.43, "Zn52–O188": 2.05, "Zn54–O108": 2.19, "O109–Si171": 1.95, "O127–Si171": 1.58, "O137–Si162": 1.86, "Si142–N246": 1.86, "O190–N246": 1.21}, "broken_bonds_angstrom": {"Ga4–O79": 2.89, "In22–O241": 2.66, "In30–O127": 3.31, "In34–O103": 2.79, "In37–O188": 2.9, "Zn44–O89": 2.6, "Zn54–O61": 2.83, "Si162–O190": 4.62, "Si171–O190": 3.7}}]}, "charge +2": {"HSE06": [{"eV_higher": 0.06, "net_spin_moment_mu_B": 1, "new_bonds_angstrom": {"Zn54–O108": 2.16, "O127–Si171": 1.61, "Si142–N246": 1.83, "O190–N246": 1.41}, "broken_bonds_angstrom": {"In30–O127": 3.15, "Zn54–O61": 3.01}}], "r²SCAN": [{"eV_higher": 0.08, "net_spin_moment_mu_B": 1, "new_bonds_angstrom": {"Zn54–O108": 2.16, "O127–Si171": 1.62, "Si142–N246": 1.83, "O190–N246": 1.44}, "broken_bonds_angstrom": {"In30–O127": 3.13, "Zn54–O61": 3.03}}, {"net_spin_moment_mu_B": 1, "new_bonds_angstrom": {"Zn54–O108": 2.19, "O110–N246": 1.52, "O127–Si171": 1.63, "Si142–N246": 1.75}, "broken_bonds_angstrom": {"In30–O127": 3.15, "Zn54–O61": 2.87}}]}}, "charges_tried_and_not_held_with_the_passivant": {"r²SCAN": {"+5": "a hole lay in the stack's own filled states, wholly or in part", "−3": "an electron lay in the stack's own empty states, wholly or in part"}}, "run_times": ["r²SCAN relaxation in our DFT code, 37 runs (244 to 245 atoms): 102 to 1,150 s each on 16 vCPUs (AMD EPYC, Intel Xeon).", "search of the defect's forms with the learned potential PET-MAD, 4 runs (244 to 245 atoms): 222 to 340 s each on 16 vCPUs (AMD EPYC).", "r²SCAN single point with a search for lower states in our DFT code, 8 runs (244 to 245 atoms): 126 to 593 s each on 16 vCPUs (AMD EPYC, Intel Xeon).", "r²SCAN rough single points on the proposed forms in our DFT code, 4 runs (244 to 245 atoms): 108 to 160 s each on 16 vCPUs (AMD EPYC, Intel Xeon, Intel Xeon 6975P-C).", "relaxations with a learned potential, and not DFT, 14 runs (244 to 245 atoms): 5 to 13 s each on one shared H100.", "HSE06 relaxation in our DFT code, 3 runs (244 to 245 atoms): 16 to 31 s each on one H200.", "HSE06 single point with a search for lower states in our DFT code, 3 runs (244 to 245 atoms): 34 to 41 s each on one H200.", "HSE06 relaxation in our DFT code, 13 runs (245 atoms): 537 to 4,974 s each on 16 vCPUs (AMD EPYC, Intel Xeon, Intel Xeon Platinum 8488C).", "HSE06 single point with a search for lower states in our DFT code, 5 runs (245 atoms): 712 to 2,765 s each on 32 vCPUs (AMD EPYC, Intel Xeon).", "HSE06 relaxation in our DFT code, 8 runs (244 to 245 atoms): 13 to 74 s each on one H100.", "HSE06 single point with a search for lower states in our DFT code, 6 runs (244 to 245 atoms): 39 to 111 s each on one H100.", "r²SCAN relaxation in our DFT code, 8 runs (245 atoms): 17 to 61 s each on one H100.", "r²SCAN single point with a search for lower states in our DFT code, 5 runs (245 atoms): 14 to 45 s each on one H100.", "HISS single point with a search for lower states in our DFT code, 8 runs (244 to 245 atoms): 52 to 125 s each on one H100.", "HISS single point with a search for lower states in our DFT code, 3 runs (244 to 245 atoms): 49 to 61 s each on one H200.", "TASK single point with a search for lower states in our DFT code, 4 runs (244 to 245 atoms): 119 to 302 s each on 16 vCPUs (AMD EPYC, Intel Xeon).", "TASK single point with a search for lower states in our DFT code, 7 runs (245 atoms): 13 to 35 s each on one H100."]}